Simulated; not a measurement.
{"formula": "Hf3PdZn2", "space_group": "P4mm", "property": "electric field gradients and quadrupole couplings", "method": {"name": "r²SCAN", "program": "our DFT code", "known_error": "In our tests on 74 crystals, 83 quadrupole couplings of various elements lay typically 10% from the measured ones, and within 25% four times in five, though small ones can be far off."}, "notes": ["The gradients are for atoms at rest. Vzz is the tensor's principal value of largest size. A coupling is the size of eQVzz/h, for the isotope's tabulated quadrupole moment Q (Stone, IAEA, INDC(NDS)-0833, 2021). A site's number counts its element's sites in the structure's order.", "Spin–orbit coupling is left out, which can move the gradients at and beside Hf. In our tests it moved some heavy elements' by next to nothing, and Bi's in Bi₂Se₃ by over half.", "The gradient at Pd is what is left of large parts that cancel. In our repeats of gradients over 0.3 × 10²¹ V/m² that passed our other checks, our DFT code's and VASP's sizes differed by over a quarter at 3 of 36 sites of Pd and 12 of 55 of Pt."], "caution": "Some of these results are doubtful; see the notes after them.", "structure": {"cell": {"a": 3.332, "c": 9.736}, "sites": [["Hf", "1a", 0, 0, 0], ["Hf", "1a", 0, 0, 0.3378], ["Hf", "1b", 0.5, 0.5, 0.5384], ["Pd", "1b", 0.5, 0.5, 0.8452], ["Zn", "1a", 0, 0, 0.7055], ["Zn", "1b", 0.5, 0.5, 0.1658]], "relaxed_in": "r²SCAN", "starting_structure": "a calculated one from the Open Quantum Materials Database"}, "values": {"sites": {"Hf1": {"Vzz_1e21_V_per_m2": 4.23, "asymmetry": 0.0, "isotope": "177Hf", "quadrupole_coupling_size_MHz": 344, "highest_NQR_line_MHz": 73.8}, "Hf2": {"Vzz_1e21_V_per_m2": 6.3, "asymmetry": 0.0, "isotope": "177Hf", "quadrupole_coupling_size_MHz": 514, "highest_NQR_line_MHz": 110}, "Hf3": {"Vzz_1e21_V_per_m2": 7.57, "asymmetry": 0.0, "isotope": "177Hf", "quadrupole_coupling_size_MHz": 617, "highest_NQR_line_MHz": 132}, "Pd": {"Vzz_1e21_V_per_m2": -2.97, "asymmetry": 0.0, "isotope": "105Pd", "quadrupole_coupling_size_MHz": 47.5, "highest_NQR_line_MHz": 14.2}, "Zn1": {"Vzz_1e21_V_per_m2": -2.15, "asymmetry": 0.0, "Vzz_axis": "along c (towards a neighbouring Hf)", "isotope": "67Zn", "quadrupole_coupling_size_MHz": 6.35, "highest_NQR_line_MHz": 1.9}, "Zn2": {"Vzz_1e21_V_per_m2": 0.21, "asymmetry": 0.0, "Vzz_axis": "along c (towards a neighbouring Pd)", "isotope": "67Zn", "quadrupole_coupling_size_MHz": 0.617, "highest_NQR_line_MHz": 0.185}}}, "ground_state": {"method": "r²SCAN", "program": "our DFT code", "energy_above_hull_meV_per_atom": 19, "magnetic_order": "none"}, "notes_on_the_results": {"notes": ["At Zn2, a coarser mesh of k-points changes the gradient by 5%.", "At Hf1, Hf2, Hf3 and Pd, a coarser mesh of k-points may change the gradient by up to a quarter, or by 0.04 × 10²¹ V/m² where it is small."]}, "run_times": {"this_property": ["Our DFT code, r²SCAN single point with electric field gradients (6 atoms, 3,468 k-points): 30 s on 16 vCPUs (AMD EPYC).", "Our DFT code, r²SCAN single point with electric field gradients (6 atoms, 1,800 k-points): 62 s on 4 vCPUs (AMD EPYC).", "Together these used 12 vCPU-minutes."]}}